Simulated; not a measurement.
{"formula": "NiCu3", "space_group": "P6_3/mmc", "property": "orbital make-up of the electronic states", "method": {"name": "r²SCAN, with Löwdin's projections of the states", "program": "our DFT code", "known_error": "In our tests on 61 crystals, our DFT code and VASP agreed within 0.05 eV on a centre and 1 point on a share nine times in ten, but another choice of orbitals often changes a share by 10 to 60% of itself, and typically moves a centre by 0.1 eV, or by 0.3 for an early metal's d and 0.7 for a metal's p."}, "notes": ["Our DFT code projects the states on free atoms' orbitals, made orthogonal by Löwdin's method, and our own script averages over energy, so counts and shares are approximate.", "A shell's centre is the mean energy of the middle 80% of its filled states, over all its element's atoms, and its marks are the means around their 10% and 90% points. Its count includes its share of the bonds, so a formally empty shell has one too.", "Energies are from the Fermi level, and states are counted down to −12 eV. A shell may have gaps between its marks, so its centre is a mean and needn't be a level. Weight in a distant band can pull a mark far out, and the centre too.", "Densities of states are of both spins, and are converged to about 5%, except beside narrow peaks and in dips. Those at the Fermi level are averaged over about 0.1 eV, so beside a steep edge they take in its tail.", "The rest of the states lies in shells that aren't named, such as most elements' outer s, or in no orbital, as between the atoms. Most metals' empty p shells aren't projected on, so their neighbours' counts and shares take in part of that weight."], "structure": {"cell": {"a": 5.014, "c": 4.097}, "sites": [["Ni", "2c", "1/3", "2/3", 0.25], ["Cu", "6h", 0.8325, 0.665, 0.25]], "relaxed_in": "r²SCAN", "starting_structure": "a calculated one from the Alexandria database"}, "values": {"filled_shells": {"Ni 3d": {"electrons_per_atom": 9.0, "centre_eV": -1.3, "lower_mark_eV": -3.6, "upper_mark_eV": -0.5}, "Cu 3d": {"electrons_per_atom": 9.8, "centre_eV": -2.92, "lower_mark_eV": -4.4, "upper_mark_eV": -1.4}}, "states_at_the_fermi_level_per_eV_per_atom": 0.47, "mean_states_per_eV_per_atom_in_ranges_from_the_fermi_level": {"−1.5 to 0 eV": 1.55, "−0.3 to 0 eV": 0.5, "0 to 0.3 eV": 0.4, "0 to 1.5 eV": 0.31}, "shares_at_the_fermi_level_percent": {"Ni 3d": 37, "Cu 3d": 25, "the rest": 39}, "states_at_the_fermi_level_per_eV_per_atom_of_its_element": {"Ni 3d": 0.69, "Cu 3d": 0.15}}, "ground_state": {"method": "r²SCAN", "program": "our DFT code", "energy_above_hull_meV_per_atom": 40, "magnetic_order": "none"}, "notes_on_the_results": {"notes": ["Within 1.5 eV of the Fermi level the density of states, per eV and atom and averaged over about 0.1 eV, is highest (3.50) at −0.80 eV. It stays above half of that from −1.03 to −0.48 eV. Within 1.5 eV of the Fermi level it is lowest (0.24) at +0.60 eV.", "The remaining notes are on the crystal's structure and ground state.", "Another structure of this formula, one built by analogy with a form of PdCu₃, in space group P4/mmm, lies 15 meV per atom below the crystal."]}, "run_times": {"this_property": ["Our DFT code, r²SCAN single point with density of states (8 atoms, 576 k-points, 3,600-point k-mesh for the density of states): 31 s on 4 vCPUs (AMD EPYC)."]}}